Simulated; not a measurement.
{"reaction": "[Ti(OH)₄(H₂O)₂] + HSO₄⁻ + H⁺ ⇌ [TiO(SO₄)(H₂O)₄] + H₂O", "what": "Exchange of hydroxide, oxide or water for HSO₄⁻, and a proton, to give Ti(IV) with 1 × sulfate, at a net charge of 0", "ligand": {"name": "sulfate", "as_a_neutral_molecule": "H₂SO₄", "SMILES_without_its_movable_protons,_and_with_its_donors_numbered": "[O-:1]S([O-:2])(=[O:3])=[O:4]"}, "about": "An equilibrium in water at 25 °C and infinite dilution, of the sort that decides what wet etches, cleans and polishes dissolve and keep in solution. A complex here has one central atom, and is given in its lowest form found, with whatever number of bound waters that has. Ions and ligands are crossed to fill series, so many of these species would really precipitate, polymerise or react further, or form too slowly to be seen, and none of that is considered.", "series": ["Exchange of hydroxide, oxide or water for HSO₄⁻, and a proton, to give M(IV) with 1 × sulfate, at a net charge of 0", "Exchange of hydroxide, oxide or water for L, with a charge of −1, and a proton, to give Ti(IV) with 1 × L, at a net charge of 0", "Exchange of hydroxide, oxide or water for HSO₄⁻, and a proton, to give Ti(IV) with n × sulfate, at a net charge of 0", "Exchange of hydroxide, oxide or water for HSO₄⁻, and a proton, to give Ti(IV) with 1 × sulfate, at a net charge of q"], "method": {"solvent": "There are two models of the water, both inside a continuum. The fuller one gives each solute 12 explicit outer waters, beyond any that are bound to its centre. The other has no outer waters. The continuum has no hydrogen bonds, and hydrates small or highly charged ions too weakly, so without outer waters a reaction that neutralises charge is often too favourable by many powers of ten.", "structures": "The learned potential OrbMol-v2, with a cheap continuum and corrections from DFT, searched the number of bound waters, the donors, the protons' places, the shape and the conformation. The lowest forms were then relaxed in B3LYP-D4 by PySCF, in C-PCM water with SMD's radii, with def2-SVP on H to F, def2-TZVP on heavier atoms (less the main groups' f functions), and diffuse functions on N, chalcogens and halogens. They were ranked by their free energy in ωB97M-V, the main method, less 8 kJ/mol for each bound water, which is our estimate of its gain from outer waters. The lowest was given outer waters, as were any close second and any likely form with one or two more bound waters, which may last only among outer ones. The lowest of those was then taken, by that method and the potential's vibrations, or by DFT's own where those were in doubt. It's used in every method. The model with no outer waters uses the form from which that cluster was begun, which needn't be its own lowest. Except under its clusters, a species is described below as it is with no outer waters.", "outer_waters": "The learned potential searched about 250 arrangements of the outer waters on that form, and B3LYP-D4 relaxed the whole of the likeliest cluster in which the solute keeps its protons and ligands. Its vibrations are from one-sided differences of DFT's forces, less the potential's estimate of their anharmonic error. A solute X has the chemical potential of X(H₂O)₁₂, less that of (H₂O)₁₂ at a twelfth of the liquid's concentration. One minimum so stands for the liquid's many arrangements. Bound waters may come off as it relaxes, which leaves more than 12 outer ones, and those further ones are subtracted at water's own chemical potential. The solute's conformation isn't searched again among the waters, so it may keep an inner hydrogen bond that they would really open. A free ligand, or an ion with only water's ligands, usually has the mean of two or three independent searches. Any CCSD(T) value with outer waters is ωB97M-V's, plus what CCSD(T) changes in the reaction without them, in which each proton is for this counted as H₃O⁺ less H₂O. There is none if a species has another form among the waters.", "free_energies": "All methods share the terms for nuclear motion: a rigid rotor with B3LYP-D4's unscaled harmonic vibrations, from differences of its forces, with Grimme's free-rotor entropy for modes under about 100 cm⁻¹. Small imaginary wavenumbers, which waters' nearly free turns often give, count as real. The terms include the spin's multiplicity and the symmetry number, which for a complex and its clusters is that of its donors on the nearest ideal polyhedron, halved if it's chiral and its ligand isn't. A linear complex has the whole molecule's, if that is larger. Other forms, conformers and orbital degeneracy aren't counted. Solutes are at 1 mol/L, and water is the pure liquid.", "stand_ins": "So it searched again, with a closed-shell element standing in for the centre, for the outer waters of [Ti(OH)₄(H₂O)₂], and for the outer waters of [TiO(SO₄)(H₂O)₄]. DFT relaxed both results with the real element, and the second was taken if it was clearly lower or a new form.", "energies": "Final energies are single points by PySCF, in the def2-TZVPD basis with density fitting, in SMD's continuum of water at 25 °C, with SMD18's radii for Br and I and at least 2 Å for each metal. Elements past Kr have def2's scalar-relativistic core potentials, and there is no other relativity, no spin–orbit coupling and no counterpoise correction. The second continuum is C-PCM, with 1.2 times the van der Waals radii (1.32 Å for H, and at least 2.4 Å for metals) and no surface tensions. The values in a vacuum are on the same structures. There most ions with two or more negative charges don't bind their last electrons, which only the basis holds in. CCSD(T) is a composite estimate of its basis limit in a vacuum, with ωB97M-V's solvation energy added: Hartree–Fock in quadruple zeta, MP2's correlation extrapolated from triple and quadruple zeta (both by PySCF), and Psi4's DLPNO-CCSD(T) less its local MP2 in triple zeta, with its normal cut-offs, but for a tight one on pairs and looser ones on triples. The bases are jun-cc-pV(n+d)Z for H, B to F and Al to Cl, cc-pwCVnZ for the d block, and aug-cc-pwCVnZ less its highest diffuse shell for the heavier p block, with core potentials from Cu on. The d block's outer cores and the heavier p block's d shells are correlated, and other cores are frozen. On 14 small reactions of ours, the local approximation was 0.014 eV (0.6% of their mean size) from canonical CCSD(T) on average, and at most 0.04 eV (3%), and bound every complex a little too weakly. The local approximation can err more for a metal's oxo ions than for other species. On seven such reactions it was within 0.04 eV of canonical CCSD(T) for four, and off by 1.0, 2.2 and 2.3 powers of ten for the rest, the last being for HMnO₄'s pKa with no outer waters, which it puts at −2.0 against the canonical −4.3 (about 50% off).", "water": "With outer waters, a water molecule's chemical potential is the step from (H₂O)₁₂ to (H₂O)₁₃, by the means of about 16 searches of each. Without them, it's that of one molecule in the continuum, at 55.34 mol/L.", "protons": "With outer waters, the proton's chemical potential is calculated, as the step from (H₂O)₁₂ to H⁺(H₂O)₁₂. Without them it isn't calculated: its hydration free energy is −1112.5 kJ/mol, which Tissandier and colleagues derived from measurements (as given by Kelly, Cramer and Truhlar, J. Phys. Chem. B 111, 408).", "properties": "Charges, spins and Wiberg's bond orders are of ωB97M-V's orbitals in SMD, in intrinsic atomic orbitals that are built on the free atoms' Hartree–Fock orbitals. The frontier levels are that calculation's too, where the lowest empty one is often a diffuse state, and the dipole is about the centre of mass.", "tests": "Of 464 species that were searched again with twice the starts, 13 came out over 14 kJ/mol lower with outer waters, which is 2.5 powers of ten in a constant, and 13 as much higher. The largest fall was 25 kJ/mol. Of 925 searches of outer waters on ions that had several, 1 ended over 25 kJ/mol above their middle one, or the lower of two. Such a stray is left out, but wouldn't be noticed in a complex with a ligand, which nearly always has only one. In 189 reactions with no outer waters, ωB97M-V/def2-QZVPPD was 2.9 kJ/mol from the main method on average (4.2% of their free energies' mean size). In 189 reactions with no outer waters, ωB97M-V by Psi4 was 0.9 kJ/mol from the main method on average (1.3% of their free energies' mean size).", "runs": "The runs below include those on rival forms, whose warnings needn't apply to the forms that are used."}, "results": [{"model": "with 12 outer waters", "equation": "[Ti(OH)₄(H₂O)₂] + HSO₄⁻ + H⁺ ⇌ [TiO(SO₄)(H₂O)₄] + H₂O", "known_error": "We found too few measured constants of this sort to check it. As a rough guide, this is the check of our binding constants. Against 553 binding constants that were measured, or follow from measured constants, ωB97M-V's values with 12 outer waters were 2.5 powers of ten off on average (50% of their mean size), with a mean error of +1.8.", "scatter": "Independent searches of one solute's outer waters scatter by about 6 kJ/mol, which here is a standard deviation of about 1.4 in the value.", "log₁₀ K of exchange": {"ωB97M-V": 10.3, "PBE0-D3(BJ)": 9.9, "r²SCAN-D4": 6.6}}, {"model": "with no outer waters", "equation": "[Ti(OH)₄(H₂O)₂] + HSO₄⁻ + H⁺ ⇌ [TiO(SO₄)(H₂O)₄] + H₂O", "known_error": "We found too few measured constants of this sort to check it. As a rough guide, this is the check of our binding constants. Against 553 binding constants that were measured, or follow from measured constants, ωB97M-V's values with no outer waters were 9.3 powers of ten off on average (185% of their mean size), with a mean error of +9.3.", "log₁₀ K of exchange": {"ωB97M-V": 6.4, "PBE0-D3(BJ)": 8.8, "r²SCAN-D4": 6.2, "LC-ωPBE-D3(BJ)": 10.7}, "in_another_continuum": {"ωB97M-V in C-PCM": 4.8}}], "free_energy's_parts_kJ_per_mol": {"ωB97M-V energy in a vacuum": -1329.0, "ωB97M-V SMD solvation": 95.9, "the protons' cited hydration": 1112.5, "B3LYP-D4 nuclear motion, with spin and symmetry": 84.0, "total with no outer waters": -36.5, "ωB97M-V change to the model with outer waters": -22.5, "total with 12 outer waters": -59.0}, "species": [{"species": "[Ti(OH)₄(H₂O)₂]", "spin": "singlet", "coordination_number": 6, "shape": "distorted octahedral", "opposite_each_other": ["H₂O and OH", "H₂O and OH", "OH and OH"], "bonds_to_the_centre": [{"donor": "OH", "B3LYP-D4_lengths_Å": [1.843, 1.851, 1.873, 1.9], "ωB97M-V_bond_orders": [0.96, 0.92, 0.86, 0.77]}, {"donor": "H₂O", "B3LYP-D4_lengths_Å": [2.32, 2.424], "ωB97M-V_bond_orders": [0.22, 0.17]}], "ωB97M-V_charges_e": {"Ti": 1.49, "OH, on average": -0.43, "H₂O, on average": 0.12}, "most_positive_proton": {"on": "O", "ωB97M-V_charge_e": 0.427, "B3LYP-D4_bond_length_Å": 0.97}, "ωB97M-V_levels_eV": {"highest filled": -10.737, "lowest empty": 0.595}, "ωB97M-V_dipole_D": 10.85, "ωB97M-V_SMD_solvation_energy_kJ_per_mol": -156.3, "CCSD_T1_diagnostic": 0.0224, "B3LYP-D4_zero_point_energy_kJ_per_mol": 260.5, "symmetry_number": 2, "searched": {"relaxations by the learned potential": 264, "constitutions ranked by DFT": 17, "forms that DFT began to relax": 7}, "other_forms": [{"form": "[Ti(OH)₄]", "spin": "singlet", "shape": "tetrahedral", "donors": {"OH": 4}, "free_energy_above_it_with_no_outer_waters_kJ_per_mol": {"ωB97M-V": -23.2, "PBE0-D3(BJ)": -31.7, "r²SCAN-D4": -17.3, "LC-ωPBE-D3(BJ)": -33.4}}, {"form": "[Ti(OH)₄(H₂O)]", "spin": "singlet", "shape": "trigonal bipyramidal", "donors": {"OH": 4, "H₂O": 1}, "free_energy_above_it_with_no_outer_waters_kJ_per_mol": {"ωB97M-V": -15.1, "PBE0-D3(BJ)": -18.9, "r²SCAN-D4": -11.7, "LC-ωPBE-D3(BJ)": -19.8}}], "forms_compared_with_outer_waters": {"about": "Each is from its own search, and as DFT left it. Their free energies are by ωB97M-V and the learned potential's vibrations, and are unsure by about 10 kJ/mol. ", "forms": [{"form": "[Ti(OH)₄(H₂O)₂]", "spin": "singlet", "shape": "octahedral", "donors": {"OH": 4, "H₂O": 2}, "free_energy_kJ_per_mol": 0}, {"form": "[Ti(OH)₄(H₂O)]", "spin": "singlet", "shape": "trigonal bipyramidal", "donors": {"OH": 4, "H₂O": 1}, "free_energy_kJ_per_mol": 0}, {"form": "[Ti(OH)₄]", "spin": "singlet", "shape": "tetrahedral", "donors": {"OH": 4}, "free_energy_kJ_per_mol": 4}]}, "its_clusters_with_outer_waters": [{"hydrogen_bonds_given_to_the_outer_waters": 8, "hydrogen_bonds_taken_from_them": 6, "ωB97M-V_charge_on_them_e": 0.03, "B3LYP-D4_bonds_to_the_centre_Å": {"OH": [1.845, 1.846, 1.859, 1.969], "H₂O": [2.232, 2.536]}, "ωB97M-V_chemical_potential_less_that_with_no_outer_waters_kJ_per_mol": 7.1}, {"hydrogen_bonds_given_to_the_outer_waters": 6, "hydrogen_bonds_taken_from_them": 6, "ωB97M-V_charge_on_them_e": 0.01, "B3LYP-D4_bonds_to_the_centre_Å": {"OH": [1.823, 1.834, 1.872, 1.958], "H₂O": [2.372, 2.415]}, "ωB97M-V_chemical_potential_less_that_with_no_outer_waters_kJ_per_mol": -1.8}]}, {"species": "HSO₄⁻", "spin": "singlet", "the_ligands'_movable_protons_are_on": {"sulfuryl O": 1}, "most_positive_proton": {"on": "O", "ωB97M-V_charge_e": 0.426, "B3LYP-D4_bond_length_Å": 0.975}, "ωB97M-V_most_negative_donor's_charge_e": -1.05, "ωB97M-V_levels_eV": {"highest filled": -10.128, "lowest empty": 0.955}, "ωB97M-V_dipole_D": 4.09, "ωB97M-V_SMD_solvation_energy_kJ_per_mol": -285.1, "CCSD_T1_diagnostic": 0.0152, "B3LYP-D4_zero_point_energy_kJ_per_mol": 70.0, "symmetry_number": 1, "searched": {"relaxations by the learned potential": 176, "constitutions ranked by DFT": 1, "forms that DFT began to relax": 2}, "its_clusters_with_outer_waters": [{"hydrogen_bonds_given_to_the_outer_waters": 1, "hydrogen_bonds_taken_from_them": 7, "ωB97M-V_charge_on_them_e": -0.15, "ωB97M-V_chemical_potential_less_that_with_no_outer_waters_kJ_per_mol": 0.4}, {"hydrogen_bonds_given_to_the_outer_waters": 1, "hydrogen_bonds_taken_from_them": 5, "ωB97M-V_charge_on_them_e": -0.09, "ωB97M-V_chemical_potential_less_that_with_no_outer_waters_kJ_per_mol": -2.5}, {"hydrogen_bonds_given_to_the_outer_waters": 1, "hydrogen_bonds_taken_from_them": 6, "ωB97M-V_charge_on_them_e": -0.1, "ωB97M-V_chemical_potential_less_that_with_no_outer_waters_kJ_per_mol": -0.9}]}, {"species": "[TiO(SO₄)(H₂O)₄]", "spin": "singlet", "coordination_number": 6, "shape": "distorted octahedral", "opposite_each_other": ["H₂O and H₂O", "H₂O and O", "H₂O and sulfuryl O of SO₄"], "bonds_to_the_centre": [{"donor": "sulfuryl O of SO₄", "B3LYP-D4_lengths_Å": [1.952], "ωB97M-V_bond_orders": [0.61]}, {"donor": "O", "B3LYP-D4_lengths_Å": [1.632], "ωB97M-V_bond_orders": [2.01]}, {"donor": "H₂O", "B3LYP-D4_lengths_Å": [2.084, 2.097, 2.105, 2.354], "ωB97M-V_bond_orders": [0.38, 0.36, 0.36, 0.17]}], "ωB97M-V_charges_e": {"Ti": 1.42, "SO₄": -1.43, "O": -0.61, "H₂O, on average": 0.16}, "most_positive_proton": {"on": "O", "ωB97M-V_charge_e": 0.453, "B3LYP-D4_bond_length_Å": 0.971}, "ωB97M-V_levels_eV": {"highest filled": -10.232, "lowest empty": 0.236}, "ωB97M-V_dipole_D": 25.39, "ωB97M-V_SMD_solvation_energy_kJ_per_mol": -314.7, "CCSD_T1_diagnostic": 0.0221, "B3LYP-D4_zero_point_energy_kJ_per_mol": 314.7, "symmetry_number": 1, "searched": {"relaxations by the learned potential": 660, "constitutions ranked by DFT": 86, "forms that DFT began to relax": 16}, "other_forms": [{"form": "[Ti(SO₄)(OH)₂(H₂O)₃]", "spin": "singlet", "shape": "octahedral", "donors": {"sulfuryl O of SO₄": 1, "OH": 2, "H₂O": 3}, "free_energy_above_it_with_no_outer_waters_kJ_per_mol": {"ωB97M-V": 0.4, "PBE0-D3(BJ)": -4.7, "r²SCAN-D4": -11.2, "LC-ωPBE-D3(BJ)": 5.0}}, {"form": "[Ti(SO₄)(OH)₂(H₂O)₂]", "spin": "singlet", "shape": "octahedral", "donors": {"sulfuryl O of SO₄": 2, "OH": 2, "H₂O": 2}, "free_energy_above_it_with_no_outer_waters_kJ_per_mol": {"ωB97M-V": -3.6, "PBE0-D3(BJ)": -5.6, "r²SCAN-D4": -10.5, "LC-ωPBE-D3(BJ)": 0.1}}], "B3LYP-D4_harmonic_wavenumbers_cm⁻¹": "47 78 104 121 144 147 161 181 186 194 200 218 226 236 246 252 283 295 309 324 376 404 418 440 457 508 563 580 588 625 640 643 811 848 906 988 1008 1101 1184 1554 1583 1588 1589 3170 3401 3732 3737 3781 3806 3816 3817", "B3LYP-D4_atoms_Å": "Ti 0.000 0.000 0.000; O 0.267 1.428 -1.303; S -0.636 2.463 -2.030; O 0.203 3.182 -2.975; O -1.691 1.665 -2.694; O -1.203 3.338 -0.988; O 1.148 -1.086 -0.408; O 1.141 0.924 1.480; O -1.605 -0.548 -1.247; O -0.945 -1.241 1.402; O -1.504 1.510 0.999; H -1.550 2.305 0.414; H -1.824 0.191 -1.884; H 1.903 0.480 1.886; H 0.709 1.464 2.162; H -2.418 1.206 1.106; H -1.527 -0.898 2.100; H -2.434 -0.825 -0.824; H -0.469 -2.005 1.767", "forms_compared_with_outer_waters": {"about": "Each is from its own search, and as DFT left it. Their free energies are by ωB97M-V and the learned potential's vibrations, and are unsure by about 10 kJ/mol. ", "forms": [{"form": "[TiO(SO₄)(H₂O)₄]", "spin": "singlet", "shape": "octahedral", "donors": {"sulfuryl O of SO₄": 1, "O": 1, "H₂O": 4}, "free_energy_kJ_per_mol": 0}, {"form": "[Ti(SO₄)(OH)₂(H₂O)₃]", "spin": "singlet", "shape": "octahedral", "donors": {"sulfuryl O of SO₄": 1, "OH": 2, "H₂O": 3}, "free_energy_kJ_per_mol": 11}]}, "its_clusters_with_outer_waters": [{"hydrogen_bonds_given_to_the_outer_waters": 5, "hydrogen_bonds_taken_from_them": 6, "ωB97M-V_charge_on_them_e": 0.19, "B3LYP-D4_bonds_to_the_centre_Å": {"sulfuryl O of SO₄": [1.989], "O": [1.637], "H₂O": [2.019, 2.044, 2.086, 2.675]}, "ωB97M-V_chemical_potential_less_that_with_no_outer_waters_kJ_per_mol": -22.8}], "the_first_cluster's_B3LYP-D4_atoms_Å": "Ti 0.000 0.000 0.000; O -0.607 1.806 -0.573; S -1.903 2.594 -0.767; O -1.575 3.817 -1.489; O -2.824 1.719 -1.519; O -2.434 2.884 0.588; O 1.294 -0.195 -0.983; O 0.801 0.837 1.684; O -1.574 -0.707 -1.172; O 0.038 -1.826 0.860; O -2.134 0.278 1.590; H -2.409 1.206 1.443; H -2.165 0.031 -1.454; H 0.935 0.254 2.496; H 0.372 1.687 2.006; H -2.852 -0.260 1.222; H -0.652 -2.156 1.504; H -2.163 -1.399 -0.728; H 0.309 -2.625 0.307; O -5.607 -1.617 0.041; H -6.010 -1.681 0.920; H -5.534 -0.641 -0.141; O 0.824 3.737 -2.992; H -0.015 3.796 -2.489; H 0.836 4.534 -3.542; O -1.710 -0.661 4.089; H -1.941 -0.158 3.268; H -2.290 -0.336 4.794; O 0.567 -3.919 -0.629; H 0.996 -4.668 -0.188; H -0.331 -4.241 -0.918; O -0.361 3.084 2.461; H -0.719 3.018 3.360; H -1.148 3.129 1.874; O -1.831 -2.824 2.467; H -1.614 -3.690 2.844; H -1.886 -2.191 3.222; O -3.071 -2.512 -0.001; H -2.770 -2.640 0.925; H -4.023 -2.223 0.042; O -5.369 1.012 -0.547; H -4.490 1.209 -0.933; H -5.399 1.595 0.246; O -5.056 2.832 1.545; H -4.124 2.926 1.253; H -5.002 2.439 2.429; O -1.929 -4.538 -1.428; H -2.450 -3.864 -0.926; H -2.273 -5.396 -1.137; O 1.017 -0.590 3.883; H 0.054 -0.666 4.090; H 1.312 -1.498 3.712; O 1.855 -2.411 -2.626; H 1.450 -3.056 -2.008; H 1.720 -1.561 -2.158"}], "run_times": ["a search by a learned potential (OrbMol-v2, with a cheap continuum), with single points by B3LYP-D4 in C-PCM water in PySCF, 3 runs (3 to 18 atoms): 18 to 147 s each on 8 vCPUs (AMD EPYC).", "relaxation of the likeliest forms by B3LYP-D4 in C-PCM water, in PySCF, 5 runs (15 to 22 atoms): 50 to 750 s each on 8 vCPUs (AMD EPYC, Intel Xeon).", "a search by a learned potential (OrbMol-v2, with a cheap continuum), with single points and forces by B3LYP-D4 in C-PCM water in PySCF (18 atoms): 146 s on 8 vCPUs (Intel Xeon).", "relaxation of the likeliest forms by B3LYP-D4 in C-PCM water, in PySCF, 2 runs (3 to 6 atoms): 17 to 54 s each on 4 vCPUs (AMD EPYC).", "vibrations by B3LYP-D4 in C-PCM water, in PySCF, 4 runs (3 to 12 atoms): 5 to 366 s each on 4 vCPUs (AMD EPYC).", "def2-TZVPD single points in PySCF, in four functionals in SMD water, and in ωB97M-V also in C-PCM and a vacuum, 14 runs (3 to 22 atoms): 11 to 1,407 s each on 4 vCPUs (AMD EPYC, Intel Xeon).", "vibrations by B3LYP-D4 in C-PCM water, in PySCF, 4 runs (15 to 19 atoms): 216 to 466 s each on 16 vCPUs (AMD EPYC).", "a search for forms with more bound waters by a learned potential (OrbMol-v2, with a cheap continuum), with single points by B3LYP-D4 in C-PCM water in PySCF, 2 runs (18 to 22 atoms): 66 to 101 s each on 8 vCPUs (Intel Xeon).", "a search of outer waters by a learned potential (OrbMol-v2, with a cheap continuum), 13 runs (42 to 55 atoms): 400 to 1,286 s each on 32 vCPUs (AMD EPYC, Intel Xeon).", "relaxation with outer waters by B3LYP-D4 in C-PCM water, in PySCF, 23 runs (42 to 55 atoms): 397 to 1,600 s each on 16 vCPUs (AMD EPYC, Intel Xeon).", "a search of outer waters by a learned potential (OrbMol-v2, with a cheap continuum), with a closed-shell stand-in for the centre, 10 runs (45 to 55 atoms): 612 to 2,141 s each on 32 vCPUs (AMD EPYC, Intel Xeon).", "def2-TZVPD single points in PySCF, in three functionals in SMD water, 11 runs (42 to 51 atoms): 428 to 1,201 s each on 16 vCPUs (AMD EPYC).", "vibrations with outer waters by B3LYP-D4 in C-PCM water, in PySCF, 10 runs (42 to 55 atoms): 1,261 to 2,668 s each on 32 vCPUs (AMD EPYC, Intel Xeon).", "a search by a learned potential (OrbMol-v2, with a cheap continuum), with single points by B3LYP-D4 in C-PCM water in PySCF (22 atoms): 347 s on 16 vCPUs (AMD EPYC).", "a search by a learned potential (OrbMol-v2, with a cheap continuum), with single points and forces by B3LYP-D4 in C-PCM water in PySCF, 2 runs (22 atoms): 429 to 481 s each on 16 vCPUs (AMD EPYC).", "def2-TZVPD single points in PySCF, in three functionals in SMD water, 2 runs (55 atoms): 996 to 1,110 s each on 32 vCPUs (AMD EPYC)."]}